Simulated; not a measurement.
{"conductor": "WSi2 (C11b)", "boundary": "(203)[010] symmetric tilt boundary", "disorientation_deg": 63, "series": ["The resistance of grain boundaries in WSi2 (C11b): symmetric tilt about [010]", "The resistance of grain boundaries in WSi2 (C11b): twins by 180° about the boundary's normal", "The resistance of the (203)[010] symmetric tilt boundary in C11b conductors"], "method": "Landauer transmission at zero bias between two semi-infinite perfect crystals, from plane-wave PAW DFT in our DFT code, in r²SCAN, PBEsol, LAK (the meta-GGA of Lebeda, Aschebrock and Kümmel) and PBEsol+SOC (with spin–orbit coupling), all on one structure. The junction's potential comes from a slab of 342 atoms, with about 25 Å or more of each crystal, k-points that span 57 Å or more, Fermi–Dirac occupations at 300 K and no search for lower electronic states. Each crystal's potential comes from a bulk run of its own. The plane waves fade out smoothly around 330 eV in r²SCAN, 330 eV in PBEsol, 570 eV in LAK and 330 eV in PBEsol+SOC. The conductance per area, G, is averaged over the electrons' energies at 300 K, with the atoms at rest, and is summed over 400 inequivalent k-points in r²SCAN, which the program refined. With G₁ and G₂ the perfect crystals' ballistic conductances, the specific resistance is 1/G − (1/G₁ + 1/G₂)/2, a formula that takes the arriving electrons' directions to be randomised. 1 fΩ m² is 10⁻¹⁵ Ω m². In r²SCAN, PBEsol, LAK and PBEsol+SOC we left out the program's second self-consistent run, at 300 K and on refined k-points.", "structure_found_by": "The clean boundary is flat, ordered and at 0 K. 796 trials on interatomic potentials, ranked by the learned potential PET-MAD, proposed its forms, at the crystal's own composition. r²SCAN relaxed the best in a periodic bicrystal, whose boundaries are about 15 Å apart, and this is the lowest that ended soundly, or the simplest that ties with it. It was then set between two perfect crystals at r²SCAN's lattice, which were held at the offset of that bicrystal's grains, and r²SCAN relaxed the 28 Å between them again, in a slab with about 7 Å or more of each.", "tests": "On 15 ordered grain boundaries in 11 conductors, 25 Å of each crystal in the slab changed the resistance by at most 0.5%. Relaxing a region about 10 Å thicker around each of those boundaries changed its resistance by at most 2%. As a second code, SIESTA with TBtrans repeated 200 of our smaller ordered boundaries in PBEsol, on the same structures and by the same formula. Of those, 95 had a guest, and 183 were drawn at random. It gave no result on 2 more. Our DFT code's whole resistance differed from SIESTA's by a median 1.3%, and by at most 20%.", "lab_check": "We found no usable measurement of the resistance of a boundary or fault in such a compound. On elemental metals' clean boundaries this method missed its lab check, as in earlier studies, since real polycrystals resisted up to several times as much.", "doubts": ["Some of these results are doubtful; see the notes after them."], "results": {"r²SCAN": {"specific_resistance_fOhm_m2": 11.8, "conductance_per_fOhm_m2": 0.05427, "perfect_crystal's_ballistic_conductance_per_fOhm_m2": 0.152, "percent_of_channels_reflected": 64.2, "program's_estimate_of_the_k_sum's_error_in_the_conductance_percent": 0.7}, "PBEsol": {"specific_resistance_fOhm_m2": 10.9, "conductance_per_fOhm_m2": 0.05876, "perfect_crystal's_ballistic_conductance_per_fOhm_m2": 0.163, "percent_of_channels_reflected": 64.0, "program's_estimate_of_the_k_sum's_error_in_the_conductance_percent": 0.8}, "LAK": {"specific_resistance_fOhm_m2": 12.1, "conductance_per_fOhm_m2": 0.0528, "perfect_crystal's_ballistic_conductance_per_fOhm_m2": 0.145, "percent_of_channels_reflected": 63.7, "program's_estimate_of_the_k_sum's_error_in_the_conductance_percent": 0.7}, "PBEsol+SOC": {"specific_resistance_fOhm_m2": 10.1, "conductance_per_fOhm_m2": 0.06084, "perfect_crystal's_ballistic_conductance_per_fOhm_m2": 0.158, "percent_of_channels_reflected": 61.5, "program's_estimate_of_the_k_sum's_error_in_the_conductance_percent": 0.7}}, "range_across_methods_as_percent_of_their_mean": 17.4, "resistivity_that_one_such_boundary_across_a_line_every_10_nm_would_add_uOhm_cm": {"r²SCAN": 118, "PBEsol": 109, "LAK": 121, "PBEsol+SOC": 101}, "copper_calculated_likewise": {"boundary": "Σ5 (210)[001] symmetric tilt boundary", "specific_resistance_fOhm_m2": {"r²SCAN": 0.142, "PBEsol": 0.14, "LAK": 0.146}, "this_boundary's_over_that": {"r²SCAN": 83, "PBEsol": 78, "LAK": 83}}, "the_boundary": {"about": "In r²SCAN, for the clean boundary in the periodic bicrystal. A bond joins unlike atoms within 3.27 Å. An atom is disturbed if its neighbours lie, as a root mean square, over a tenth of the shortest bond from their places in either grain.", "lattice_constants_A": [3.212, 3.212, 7.804], "energy_J_m2": 2.133, "excess_volume_A3_per_A2": 0.28, "repeat's_area_A2": 58.9, "the_boundary's_plane_is": "no mirror or glide plane", "disturbed_atoms_per_nm2": 45.8, "net_bonds_missing_per_nm2": 10.2, "shortest_distances_A": {"bicrystal": {"Si–Si": 2.23, "Si–W": 2.42, "W–W": 3.06}, "bulk": {"Si–Si": 2.58, "Si–W": 2.61, "W–W": 3.21}}}, "its_electrons": {"method": "r²SCAN", "percent_reflected_at_0.15_eV_below_the_Fermi_level_at_it_and_0.15_eV_above": [55, 65, 65]}, "structure": {"repeat_in_the_plane_A": [[3.2116, 0.0, 0.0], [0.0, 18.3418, 0.0]], "lower_crystal": {"fills_the_heights_below_A": 1.431, "vectors_A": [[3.2116, 0.0, 0.0], [0.0, 18.3418, 0.0], [-1.6058, 4.1637, 0.6832]], "atoms_A": [["W", 0.0, 17.054, 7.922], ["Si", 0.0, 19.277, 9.294], ["Si", 0.0, 21.471, 10.648]]}, "atoms_between_A": [["Si", 1.606, 4.039, 1.756], ["W", 1.606, 16.267, 1.77], ["Si", 1.606, 10.154, 1.773], ["Si", 0.0, 8.191, 2.449], ["W", 0.0, 2.095, 2.46], ["Si", 0.0, 14.326, 2.455], ["Si", 1.606, 12.354, 3.129], ["W", 1.606, 6.257, 3.15], ["Si", 1.606, 0.159, 3.137], ["Si", 0.0, 16.53, 3.807], ["W", 0.0, 10.415, 3.819], ["Si", 0.0, 4.323, 3.836], ["Si", 1.606, 2.361, 4.498], ["W", 1.606, 14.585, 4.491], ["Si", 1.606, 8.474, 4.52], ["Si", 0.0, 6.514, 5.198], ["W", 0.0, 0.419, 5.177], ["Si", 0.0, 12.639, 5.182], ["Si", 1.606, 10.666, 5.862], ["W", 1.606, 4.58, 5.89], ["Si", 1.606, 16.817, 5.856], ["Si", 0.0, 14.843, 6.526], ["W", 0.0, 8.73, 6.57], ["Si", 0.0, 2.648, 6.569], ["Si", 1.606, 0.68, 7.213], ["W", 1.606, 12.895, 7.213], ["Si", 1.606, 6.797, 7.283], ["W", 0.0, 17.082, 7.881], ["Si", 0.0, 10.949, 7.913], ["Si", 0.0, 4.842, 7.95], ["Si", 1.606, 15.132, 8.574], ["W", 1.606, 2.905, 8.617], ["Si", 1.606, 8.981, 8.636], ["Si", 0.0, 13.164, 9.243], ["Si", 0.0, 0.964, 9.255], ["W", 0.0, 7.052, 9.343], ["Si", 1.606, 17.332, 9.927], ["W", 1.606, 11.197, 9.948], ["Si", 1.606, 5.123, 10.054], ["W", 0.0, 15.413, 10.57], ["Si", 0.0, 3.173, 10.672], ["Si", 0.0, 9.258, 10.758], ["Si", 1.606, 13.467, 11.284], ["W", 1.606, 1.226, 11.293], ["Si", 1.606, 7.313, 11.429], ["Si", 0.0, 11.561, 11.874], ["Si", 0.0, 17.607, 11.961], ["W", 0.0, 5.359, 12.109], ["Si", 1.606, 15.684, 12.702], ["Si", 1.606, 3.467, 12.831], ["W", 1.606, 9.52, 12.829], ["Si", 0.0, 1.573, 13.187], ["W", 0.0, 13.816, 13.208], ["Si", 0.0, 7.473, 13.441], ["W", 1.606, 17.872, 13.97], ["Si", 0.0, 11.377, 14.119], ["Si", 1.606, 5.495, 14.449], ["Si", 0.0, 15.983, 14.845], ["W", 0.0, 3.591, 14.847], ["Si", 1.606, 13.243, 15.027], ["Si", 0.0, 8.894, 15.163], ["Si", 0.0, 1.045, 15.391], ["W", 1.606, 10.653, 15.911], ["W", 0.0, 6.493, 16.261], ["Si", 1.606, 17.439, 16.35], ["Si", 0.0, 12.474, 16.762], ["W", 1.606, 2.063, 17.013], ["Si", 1.606, 8.301, 17.054], ["Si", 1.606, 14.348, 17.144], ["Si", 0.0, 4.11, 17.456], ["W", 0.0, 16.192, 17.823], ["Si", 0.0, 10.216, 17.919], ["Si", 1.606, 6.002, 18.249], ["Si", 1.606, 18.266, 18.509], ["W", 1.606, 12.097, 18.667], ["Si", 0.0, 1.869, 19.016], ["W", 0.0, 7.953, 19.112], ["Si", 0.0, 14.038, 19.228], ["W", 1.606, 3.797, 19.682], ["Si", 1.606, 16.003, 19.842], ["Si", 1.606, 9.861, 19.903], ["Si", 0.0, 5.714, 20.395], ["W", 0.0, 17.961, 20.487], ["Si", 0.0, 11.839, 20.633], ["Si", 1.606, 1.578, 21.13], ["Si", 1.606, 7.66, 21.154], ["W", 1.606, 13.799, 21.279], ["Si", 0.0, 3.534, 21.758], ["Si", 0.0, 15.741, 21.906], ["W", 0.0, 9.601, 21.925], ["W", 1.606, 5.449, 22.498], ["Si", 1.606, 17.716, 22.542], ["Si", 1.606, 11.553, 22.626], ["Si", 0.0, 13.538, 23.284], ["W", 0.0, 1.31, 23.193], ["Si", 0.0, 7.378, 23.225], ["Si", 1.606, 9.348, 23.941], ["W", 1.606, 15.493, 23.946], ["Si", 1.606, 3.244, 23.877], ["Si", 0.0, 5.196, 24.557], ["W", 0.0, 11.302, 24.643], ["Si", 0.0, 17.431, 24.607], ["Si", 1.606, 1.053, 25.253], ["W", 1.606, 7.129, 25.282], ["Si", 1.606, 13.252, 25.32], ["Si", 0.0, 15.227, 25.98], ["W", 0.0, 2.982, 25.944], ["Si", 0.0, 9.072, 25.988], ["Si", 1.606, 11.047, 26.67], ["W", 1.606, 17.171, 26.652], ["Si", 1.606, 4.916, 26.641], ["Si", 0.0, 6.879, 27.326], ["W", 0.0, 12.997, 27.344], ["Si", 0.0, 0.763, 27.332], ["Si", 1.606, 2.725, 28.0], ["W", 1.606, 8.82, 28.021], ["Si", 1.606, 14.939, 28.034], ["Si", 0.0, 16.902, 28.701], ["W", 0.0, 4.659, 28.694], ["Si", 0.0, 10.771, 28.727]], "upper_crystal": {"fills_the_heights_above_A": 29.042, "vectors_A": [[-3.2116, 0.0, 0.0], [0.0, -18.3418, 0.0], [1.6058, -4.1637, 0.6832]], "atoms_A": [["W", 0.0, 1.288, 23.235], ["Si", 0.0, -0.936, 24.608], ["Si", 0.0, -3.129, 25.962]]}}, "notes_on_the_results": {"doubts": ["Few or none of the search's random starts led straight to this form, so a lower one may well exist.", "In r²SCAN, PBEsol, LAK and PBEsol+SOC: a crystal has few channels. ", "In the transmission's longer slab r²SCAN leaves a force of 0.19 eV/Å on a relaxed atom."]}, "run_times": ["r²SCAN relaxation between two leads, in our DFT code (180 atoms): 654 s on 32 vCPUs (Intel Xeon).", "r²SCAN transmission in our DFT code (342 atoms): 239 s on one H100.", "PBEsol transmission in our DFT code (342 atoms): 242 s on one H100.", "LAK transmission in our DFT code (342 atoms): 544 s on one H100.", "PBEsol+SOC transmission in our DFT code (342 atoms): 1,277 s on one H100."]}